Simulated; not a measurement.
{"formula": "Mg2MnPd3", "space_group": "C2/m", "property": "relaxed structure and formation energy", "method": {"name": "r²SCAN", "program": "dft", "known_error": "On magnetic metals in our tests, it missed measured formation enthalpies by 0.08 eV per atom and volumes by 2% on average. Its competing phases and elements may have used any of our builds. Put on one zero, their energies agreed within 0.13 meV per atom in nine of ten, but about one magnetic run in fifty ended in another state."}, "notes": ["A learned potential took the relaxation's first steps, and DFT finished it. No distortion of lower symmetry was looked for, except any that an order of spins or orbitals brings, so the crystal may be unstable against one.", "The hull is built from a list of measured and predicted phases of these elements, in the same method. Most of those were relaxed by a learned potential and then loosely by DFT, which in a few left the potential's cell as it was.", "In our tests the cohesive energies of 22 transition metals missed by 0.4 eV per atom on average, and a compound carries its elements' errors in proportion.", "The states at the Fermi level are averaged over about 0.1 eV.", "A label such as Mg1 counts that element's sites, in the structure's order.", "The formation energy is relative to hcp Mg, antiferromagnetic δ-Mn (lower in r²SCAN than its usual form) and fcc Pd (ferromagnetic in r²SCAN, unlike the real metal; the moments lower that metal by about 10 meV per Pd atom).", "Our list of phases has no other structure of this formula, so none was compared.", "r²SCAN can give a metal moments that are too large, or that the real one lacks, and can choose the wrong order."], "caution": "Some of these results are doubtful; see the notes after them.", "values": {"formation_energy_eV_per_atom": -0.638, "energy_above_hull_meV_per_atom": 21, "cohesive_energy_eV_per_atom": 3.8, "band_gap_eV": 0.0, "states_at_fermi_level_per_eV_per_atom": 0.31, "unenhanced_sommerfeld_coefficient_mJ_per_K2_per_mol_of_atoms": 0.73, "density_g_per_cm3": 7.59, "volume_Å3_per_atom": 15.41, "magnetic_order": "antiferromagnetic", "kind_of_order_is_decided_in_this_method": true, "net_moment_μB_per_formula_unit": 0.0, "dimensions_of_bonding": 3, "is_polar": false, "nearest_neighbours_Å": {"Mg–Pd": 2.7, "Mn–Pd": 2.71}, "neighbours": {"Mg1": "8 Pd (2 at 2.70, 2 at 2.71 and 4 at 2.73 Å) and 4 Mn at 3.00 Å", "Mg2": "8 Pd (4 at 2.72 and 4 at 2.75 Å) and 4 Mg at 3.03 Å", "Mg3": "8 Pd at 2.71 to 2.76 Å, 2 Mn at 3.00 Å and 2 Mg at 3.03 Å", "Mn": "8 Pd (3 at 2.71, 3 at 2.72 and 2 at 2.73 Å) and 4 Mg at 3.00 Å", "Pd1": "5 Mg (1 at 2.70, 3 at 2.73 and 1 at 2.75 Å), 3 Mn (1 at 2.71 and 2 at 2.72 Å) and 4 Pd (2 at 2.99 and 2 at 3.02 Å)", "Pd2": "4 Mg (2 at 2.71 and 2 at 2.73 Å), 4 Mn (1 at 2.71, 1 at 2.72 and 2 at 2.73 Å) and 4 Pd at 2.99 Å", "Pd3": "1 Mn at 2.71 Å, 7 Mg at 2.71 to 2.76 Å and 4 Pd (2 at 3.02 and 2 at 3.05 Å)"}, "lowest_mixture_of_other_formulas": [{"formula": "MgPd", "space_group": "Pm-3m", "share_of_atoms": 0.667, "formation_energy_eV_per_atom": -0.717, "structure_is_from": "the Materials Project"}, {"formula": "MnPd", "space_group": "P4/mmm", "share_of_atoms": 0.333, "formation_energy_eV_per_atom": -0.544, "structure_is_from": "the Materials Project"}], "energy_above_that_mixture_meV_per_atom": 21}, "structure": {"cell": {"a": 8.025, "b": 4.256, "c": 10.896, "beta": 96.55}, "sites": [["Mg", "2a", 0, 0, 0], ["Mg", "2c", 0, 0, 0.5], ["Mg", "4i", 0.3288, 0, 0.3316], ["Mn", "4i", 0.3365, 0, 0.8337], ["Pd", "4i", 0.0044, 0, 0.7527], ["Pd", "4i", 0.3318, 0, 0.0828], ["Pd", "4i", 0.3356, 0, 0.5853]], "relaxed_in": "r²SCAN", "before_relaxation": {"source": "a calculated one from the Alexandria database", "space_group": "P-3m1", "cell": {"a": 4.469, "c": 10.933}, "sites": [["Mg", "1a", 0, 0, 0], ["Mg", "1b", 0, 0, 0.5], ["Mg", "2d", "1/3", "2/3", 0.169], ["Mn", "2d", "1/3", "2/3", 0.6652], ["Pd", "2c", 0, 0, 0.2527], ["Pd", "2d", "1/3", "2/3", 0.4167], ["Pd", "2d", "1/3", "2/3", 0.9138]]}}, "notes_on_the_results": {"notes": ["The crystal's relaxation began in space group P-3m1 with 12 atoms in the primitive cell, and didn't keep that symmetry.", "Against the structure on which the magnetic orders were first compared, the lowest one's relaxation strains the crystal by up to 8.1%."]}, "run_times": {"relaxation_and_ground_state": ["The learned potential PET-OMat, first guess at the structure, which DFT may not use (12 atoms): 8 s on 4 vCPUs (AMD EPYC).", "r²SCAN single point, 4 runs (12 atoms, spin-polarised): from 11 s (75 k-points) to 24 s (243 k-points, light settings) on 4 vCPUs (AMD EPYC), summing to 66 s.", "r²SCAN single point, 15 runs (spin-polarised): from 14 s (24 atoms, 128 k-points, light settings) to 66 s (48 atoms, 64 k-points, light settings) on 16 vCPUs, summing to 6.9 min.", "r²SCAN relaxation, 6 runs (spin-polarised): from 14 s (12 atoms, 243 k-points, 4 steps) to 77 s (24 atoms, 288 k-points, 4 steps) on 16 vCPUs (AMD EPYC), summing to 4.7 min.", "r²SCAN single point (12 atoms, 605 k-points, spin-polarised): 2.4 min on 16 vCPUs (AMD EPYC).", "r²SCAN single point with band energies (24 atoms, 288 k-points, bands at 198 k-points, spin-polarised): 65 s on 16 vCPUs (AMD EPYC).", "Together these used 4.1 vCPU-hours."]}}